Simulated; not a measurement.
{"subject": "Diffusion of one Rh adatom on Pd(111)", "series": ["Adatoms on Pd(111), in which the adatom changes", "Rh adatoms on metals' close-packed faces, in which the substrate's metal changes"], "substrate": "The cell has Pd₆₄ and one adatom, in 10.96 × 10.96 Å at 60°, and is 22.1 Å high. It was cut from the fcc crystal (a = 3.875 Å in PBEsol), with close-packed rows along x, and its lowest 32 atoms are held. The clean slab was relaxed in each semilocal method, also from one random shake, which found nothing lower by over 0.02 eV. No other reconstruction was tried, whatever the real face does.", "method": {"PBEsol": "Plane-wave PAW in the DFT code, with a cutoff of 420 eV (the middle of a smooth one), 3 × 3 k-points centred on Γ, Gaussian smearing of 0.15 eV extrapolated to zero, and a dipole correction. Spin is collinear, with a free moment. Each site and saddle is converged to 0.03 eV/Å on DFT's own forces, and each saddle's DFT curvature along its path is negative or nearly zero, unless a doubt says otherwise. Forces had an SCF tolerance of 1e-6 eV an atom, which is looser than the default. Each energy had the default, and the program's search for lower electronic states. In a magnetic slab that search keeps the order of the slab's moments.", "r²SCAN+rVV10": "Converged in the same way at its own lattice constant (+0.4%), with a cutoff of 450 eV. PBEsol's points didn't give its barriers, so it had a search of its own, from those paths.", "RPBE": "Converged in the same way at its own lattice constant (+2.7%), with a cutoff of 420 eV. PBEsol's points didn't give its barriers, so it had a search of its own, from those paths.", "search": "The learned potential PET-MAD-S v1.6.0, corrected to this case's 8 PBEsol points, proposed the structures. From 6 unlike places it found 2 sites and traced 1 path between sites, and 4 exchanges with one surface atom, of which DFT followed the lowest if it came within about 0.6 eV of the hops. Every energy here is DFT's, but which sites a saddle joins, and the stability of each point in other directions, rest on that corrected potential. An exchange that DFT didn't follow can still end far below the adatom's lowest site.", "left_out": "The energies have no zero-point or thermal part, and no spin–orbit coupling. The cell is neutral, and the surface has no defects but those named."}, "known_errors": ["Against 87 measured barriers on flat faces, mostly of metals, r²SCAN+rVV10's median error is 26% (0.08 eV), more often too high than too low, which misses our mark of 20%. Between cases that share an adatom or a substrate and differ by over 0.1 eV, it has the right order in 169 of 186 pairs, with a mean error of 47% of the mean difference. The measurements have errors too, and those of different laboratories sometimes differ severalfold. On the 67 that all three have, the median errors are 25% in r²SCAN+rVV10, 26% in PBEsol and 19% in RPBE.", "Against 26 measured adsorption energies of metal atoms, nearly all on metals, r²SCAN+rVV10's median error is 26% (0.53 eV; always guessing the measured median gives 15%), and it binds too strongly in 21. That misses our mark of 10%.", "A harder search from other starts, begun on another potential, was made for 24 random cases of this sort. It changed none of 31 barriers by over 0.03 eV, and 2 more had a value in only one of the searches. Rearranged structures are only met by chance, and it met one over 0.1 eV below the usual search's lowest in 1 of those cases. In one its lowest site was 1.6 eV (20%) higher.", "In 15 random cases on flat metals, two more layers with a finer k-mesh and more vacuum changed barriers by a mean of 0.01 eV (2% of their mean size) and at most 0.03 eV, and adsorption energies by a mean of 0.04 eV (1% or less of their mean size) and at most 0.14 eV. In 1 case the larger cell gave no barrier. In one more the two cells' lowest sites were unlike structures, 2.8 eV apart.", "In 11 random cases on flat metals, a wider cell changed barriers by a mean of 0.01 eV (3% of their mean size) and at most 0.07 eV, and adsorption energies by a mean of 0.04 eV (1% of their mean size) and at most 0.11 eV. In one more the two cells' lowest sites were unlike structures, 1.1 eV apart."], "meanings": "An adsorption energy is from the clean slab and the free atom, and is negative where the atom binds. A barrier for hopping is the highest saddle on the lowest route that was found from the adatom's lowest site to a copy of it, less that site's energy. A structure counts as rearranged, and not as a site, if an atom of the slab has left its place, or if the adatom lies over 2 Å below where it would touch the slab from above (by covalent radii).", "doubts": ["Some of these results are doubtful; see the notes after them."], "energies_eV": {"barrier for hopping, in the easiest direction": {"PBEsol": 0.1, "r²SCAN+rVV10": 0.071, "RPBE": 0.094}, "adsorption energy": {"PBEsol": -4.362, "r²SCAN+rVV10": -3.737, "RPBE": -3.132}}, "agreement_between_methods": ["The barrier for hopping spans 0.029 eV among these 3 methods, or 33% of their mean size.", "The adsorption energy spans 1.230 eV among these 3 methods, or 33% of their mean size.", "They agree on the sign of each energy that more than one of them gives."], "rates_per_second": {"about": "At 25, 100, 250 and 400 °C, for crossing one copy of that saddle from the site that its barrier counts from, by transition-state theory with no tunnelling or recrossing. Every method takes PBEsol's prefactors, which treat the adatom alone, on a held slab, as a quantum harmonic oscillator. The prefactors haven't been checked against measurements, and an error of 0.1 eV in a barrier changes a rate 49-fold at 25 °C and 5.6-fold at 400 °C.", "hopping, in the easiest direction": {"prefactor": "2.4e12, 2.4e12, 2.4e12, 2.4e12 (from vibrations of 3.1, 3.1 and 5.3 THz at the site, and 4.0 and 5.3 THz across the saddle)", "note": "The barrier is under 3 kT from 25 °C in r²SCAN+rVV10, and from 100 °C in RPBE, and from 250 °C in PBEsol. The motion is then no longer by separate hops, and the rate is only a scale.", "PBEsol": "4.8e10, 1.1e11, 2.6e11, 4.2e11", "r²SCAN+rVV10": "1.5e11, 2.6e11, 4.9e11, 7.0e11", "RPBE": "6.1e10, 1.3e11, 2.9e11, 4.7e11", "fastest_over_slowest": "3.1, 2.5, 1.9, 1.6"}}, "routes_in_PBEsol": {"barrier for hopping, in the easiest direction": "Routes of this height span the whole plane. On the corrected potential one of them has 2 moves, of 1.6 and 1.6 Å, and advances by (-2.7, 0.0) Å."}, "sites_and_saddles_in_PBEsol": {"lowest site": {"place": "an fcc hollow (above no atom of the second layer)", "nearest_neighbours_A": "3 Pd at 2.46", "height_over_the_clean_slab's_outermost_atom_A": 1.8, "most_displaced_atom_of_the_slab": "Pd, by 0.10 Å", "adatom's_Bader_charge_e": 0.13, "adatom's_Hirshfeld_moment_muB": 1.09, "cell's_moment_muB": 8.09, "change_in_the_work_function_eV": -0.44, "atoms_around_the_adatom_A": "Rh 0.00 0.00 0.00; Pd -1.46 -0.84 -1.80; Pd 1.45 -0.84 -1.80; Pd 0.00 1.68 -1.80; Pd 2.73 1.58 -1.78; Pd -2.73 1.58 -1.78; Pd 0.00 -3.16 -1.78"}, "saddle of the hop": {"energy_over_the_lowest_site_eV": 0.1, "place": "a bridge", "nearest_neighbours_A": "2 Pd at 2.41, 1 Pd at 2.78, 1 Pd at 2.84", "height_over_the_clean_slab's_outermost_atom_A": 1.77, "most_displaced_atom_of_the_slab": "Pd, by 0.20 Å", "adatom's_Bader_charge_e": 0.13, "adatom's_Hirshfeld_moment_muB": 1.22, "cell's_moment_muB": 9.11, "change_in_the_work_function_eV": -0.42, "adatom's_rough_share_of_the_motion_along_the_path": 0.95, "atoms_around_the_adatom_A": "Rh 0.00 0.00 0.00; Pd 0.76 -1.36 -1.85; Pd -0.80 1.33 -1.85; Pd 1.95 1.12 -1.63; Pd -1.99 -1.15 -1.66; Pd 3.44 -1.21 -1.76; Pd 0.67 3.58 -1.76; Pd 0.66 0.38 -3.98; Pd -0.71 -3.60 -1.75; Pd -3.48 1.18 -1.75"}, "other site 1": {"energy_over_the_lowest_site_eV": 0.01, "place": "an hcp hollow (above an atom of the second layer)", "nearest_neighbours_A": "3 Pd at 2.47", "height_over_the_clean_slab's_outermost_atom_A": 1.82, "most_displaced_atom_of_the_slab": "Pd, by 0.09 Å", "adatom's_Bader_charge_e": 0.15, "adatom's_Hirshfeld_moment_muB": 1.42, "cell's_moment_muB": 11.87, "change_in_the_work_function_eV": -0.45, "atoms_around_the_adatom_A": "Rh 0.00 0.00 0.00; Pd 0.00 -1.67 -1.82; Pd -1.44 0.84 -1.82; Pd 1.45 0.84 -1.82; Pd -2.73 -1.58 -1.80; Pd 2.74 -1.58 -1.80; Pd 0.00 3.17 -1.80; Pd 0.00 0.00 -4.03"}}, "in_the_other_searches": {"r²SCAN+rVV10": {"lowest site": {"place": "an hcp hollow (above an atom of the second layer)", "nearest_neighbours_A": "1 Pd at 2.48, 1 Pd at 2.49, 1 Pd at 2.50", "size_of_the_adatom's_moment_muB": 1.74}, "saddle of the easiest hop": {"place": "a bridge", "nearest_neighbours_A": "2 Pd at 2.45, 1 Pd at 2.83, 1 Pd at 2.89", "size_of_the_adatom's_moment_muB": 1.73}}, "RPBE": {"lowest site": {"place": "an hcp hollow (above an atom of the second layer)", "nearest_neighbours_A": "3 Pd at 2.53", "size_of_the_adatom's_moment_muB": 1.59}, "saddle of the easiest hop": {"place": "a bridge", "nearest_neighbours_A": "2 Pd at 2.48, 1 Pd at 2.89, 1 Pd at 2.90", "size_of_the_adatom's_moment_muB": 1.55}}}, "clean_surface": {"work_function_eV": {"PBEsol": 5.4, "r²SCAN+rVV10": 5.29, "RPBE": 5.04}, "top_layer's_d_band_centre_from_the_Fermi_level_eV": {"PBEsol": {"Pd": -1.79}}, "largest_Hirshfeld_moment_of_an_atom_muB": {"PBEsol": 0.0, "r²SCAN+rVV10": 0.5, "RPBE": 0.41}}, "free_atom": {"moment_muB": {"PBEsol": 3.0, "r²SCAN+rVV10": 3.0, "RPBE": 3.0}}, "notes_on_the_results": {"doubts": ["The clean slab is magnetic in r²SCAN+rVV10 (up to 0.50 μB on an atom) and RPBE (up to 0.41 μB on an atom), but not in PBEsol. That magnetism may be an error of the functional, which its values then carry."]}, "run_times": ["r²SCAN+rVV10 relaxation of a bulk metal in the DFT code (1 atoms): 9 s on 8 vCPUs (AMD EPYC).", "r²SCAN+rVV10 relaxation of a clean slab (64 atoms): 696 s on 16 vCPUs (AMD EPYC).", "PBEsol relaxation of a bulk metal in the DFT code (1 atoms): 7 s on 8 vCPUs (AMD EPYC).", "PBEsol relaxation of a clean slab, 2 runs (64 atoms): 76 to 222 s each on 16 vCPUs (AMD EPYC).", "search for sites and paths on the learned potential PET-MAD-S v1.6.0 (65 atoms): 272 s on 8 vCPUs (AMD EPYC).", "PBEsol single points that steer the search in the DFT code, 2 runs (65 atoms): 16 to 18 s each on one H100.", "search for sites and paths on the learned potential PET-MAD-S v1.6.0, corrected to the DFT points so far, 5 runs (65 atoms): 77 to 303 s each on 8 vCPUs (AMD EPYC, Intel Xeon).", "PBEsol points that settle a minimum, and its search for lower states, in the DFT code, 2 runs (65 atoms): 40 to 44 s each on one H100.", "PBEsol points that settle a saddle, and its search for lower states, in the DFT code (65 atoms): 35 s on one H100.", "PBEsol single point of a clean slab, with the search for lower states, in the DFT code (64 atoms): 229 s on 16 vCPUs (AMD EPYC).", "PBEsol states of a free atom in the DFT code (1 atoms): 15 s on 8 vCPUs (AMD EPYC).", "PBEsol single points for the adatom's vibrations in the DFT code, 2 runs (65 atoms): 29 to 32 s each on one H100.", "r²SCAN+rVV10 single point of a clean slab, with the search for lower states, in the DFT code (64 atoms): 250 s on 16 vCPUs (AMD EPYC).", "r²SCAN+rVV10 states of a free atom in the DFT code (1 atoms): 35 s on 8 vCPUs (AMD EPYC).", "r²SCAN+rVV10 points that settle a minimum, and its search for lower states, in the DFT code, 2 runs (65 atoms): 66 to 71 s each on one H100.", "r²SCAN+rVV10 points that settle a saddle, and its search for lower states, in the DFT code (65 atoms): 67 s on one H100.", "r²SCAN+rVV10 single points that steer the search in the DFT code (65 atoms): 26 s on one H100.", "RPBE relaxation of a bulk metal in the DFT code (1 atoms): 12 s on 8 vCPUs (AMD EPYC).", "RPBE relaxation of a clean slab, 2 runs (64 atoms): 30 to 203 s each on 16 vCPUs (AMD EPYC).", "RPBE single point of a clean slab, with the search for lower states, in the DFT code (64 atoms): 193 s on 16 vCPUs (AMD EPYC).", "RPBE states of a free atom in the DFT code (1 atoms): 13 s on 8 vCPUs (AMD EPYC).", "RPBE points that settle a minimum, and its search for lower states, in the DFT code, 2 runs (65 atoms): 44 to 51 s each on one H100.", "RPBE points that settle a saddle, and its search for lower states, in the DFT code (65 atoms): 46 s on one H100.", "search for sites and paths on the learned potential PET-OMat-S v1.0.0, corrected to the DFT points so far, 2 runs (65 atoms): 75 to 178 s each on 8 vCPUs (AMD EPYC, Intel Xeon).", "RPBE single points that steer the search in the DFT code (65 atoms): 22 s on one H100."]}